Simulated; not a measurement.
{"formula": "V13Mn3", "space_group": "Amm2", "property": "altermagnetism and spin splitting", "method": {"name": "r²SCAN", "program": "dft", "known_error": "Its classing of a given order agreed with a second analysis for all 137 antiferromagnets in our tests, so it is as sure as the calculated order and structure."}, "notes": ["The remaining notes are on the crystal's structure and ground state.", "r²SCAN can give a metal moments that are too large, or that the real one lacks, and can choose the wrong order."], "values": {"is_altermagnet": false, "largest_spin_moment_within_a_sphere_μB": 2.07}, "structure": {"cell": {"a": 5.888, "b": 8.376, "c": 8.395}, "sites": [["V", "2a", 0, 0, -0.0023], ["V", "2a", 0, 0, 0.494], ["V", "2b", 0.5, 0, 0], ["V", "4c", 0.2507, 0, 0.7459], ["V", "4d", 0, 0.2476, 0.2457], ["V", "4e", 0.5, 0.2456, 0.2479], ["V", "8f", 0.251, 0.2483, 0.4967], ["Mn", "2b", 0.5, 0, 0.4965], ["Mn", "4c", 0.2489, 0, 0.2473]], "relaxed_in": "r²SCAN", "starting_structure": "a calculated one from the Alexandria database"}, "ground_state": {"method": "r²SCAN", "program": "dft", "energy_above_hull_meV_per_atom": 30, "magnetic_order": "antiferromagnetic"}, "notes_on_the_results": {"notes": ["In the calculated order, spins are opposed in all of the Mn2–V6 pairs at 2.53 Å and in all of the Mn2–V2 pairs at 2.54 Å. An element's sites are numbered as they come in the structure. The real crystal's pattern can be another.", "It isn't an altermagnet, since a translation takes one spin's atoms to the other's, which makes the two spins' bands the same at every k-point. None of the orders that were searched is one."]}}